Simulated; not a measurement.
{"property": "core-level binding energies and their shifts (XPS)", "surface": "TiN(111), with a full layer of O in the places of the next N, and H on one O in three", "species": "N (nitrogen atom), adsorbed whole. It is bonded to 3 Ti of the surface, in a hollow with no atom of the next layer beneath it. Within the slab 3 Ti–N and 2 Ti–O bonds opened.", "structure_from": "r²SCAN+rVV10 in our DFT code relaxed it, after a search with a learned potential. It's the lowest structure found in which the adsorbate stays whole, and its reactions, which may lead lower, weren't searched for. In that functional it lies at -5.29 eV from the clean slab and the free adsorbate.", "series": ["Core levels after adsorption of single atoms on TiN(111), with a full layer of O in the places of the next N, and H on one O in three, changing the element", "Core levels after adsorption of NHx on TiN(111), with a full layer of O in the places of the next N, and H on one O in three, changing the number of H", "Core levels after adsorption of N on the metals, nitrides and oxides that meet in selective deposition, changing the surface", "Core levels after adsorption of N on TiN(111), changing how the surface is ended"], "slab": "The slab was cut from the bulk crystal, with 7 atomic layers, of which 4 are Ti. The lowest 3 are held at the bulk's places. A held layer of O covers its back. Here its cell has 48 Ti, 37 N, 24 O and 4 H in all, on 0.93 nm², which makes 1.08 of the added species per nm². The full, ordered layer is an idealised ending.", "definition": "A binding energy is the energy that takes one electron out of that atom's core shell, with the other electrons relaxed and the nuclei held, as in the main line of an X-ray photoelectron spectrum (XPS). It counts from the Fermi level. For a shift from a gas, the clean face's work function is added. A shift is this line less the other, so that a positive one is a higher binding energy. Its initial-state part is the change in the depth of the shell's Kohn–Sham level without a hole, and its final-state part is the rest, which is negative where the hole is better screened. Satellites, multiplets and vibrations are left out.", "method": "Plane-wave PAW DFT in VASP 6.6.1, in r²SCAN, RPBE and PBEsol, all on that one structure, with a cutoff of 450 eV, real-space projectors, Gaussian smearing of 0.15 eV, a shifted 3×3 mesh, and the Coulomb kernel cut off across the vacuum. The PAW files are Ti_sv, N_GW, O and H. Each energy is the difference of two self-consistent total energies, with and without the hole (ΔSCF). The hole is spherical and has no spin, and the rest of the core is frozen. The runs have no spin. The electron goes to the Fermi level. Our own classical correction, for a charge and its mirror image with the calculated dipole, takes out the repulsion of the hole's periodic images. Charges are Bader's, from critic2, and count the hole's own. They're only a rough guide to a shift, since a hole makes its atom's basin swell, and the border between two atoms of one element moves easily. So a species' gain of Bader electrons overstates what the hole draws from the slab, most of all where its atom is bonded to the surface. A bond here is a distance within about 0.4 Å of the sum of two covalent radii.", "scale": "The calculation gives only differences, so each functional is made to match one measured line of each element, which no shift depends on: N 1s at 405.52 eV in NH3 gas (as given by Jana and Herbert, 2023); Ti 2p3/2 at 453.8 eV from the Fermi level in titanium (as given by the X-Ray Data Booklet).", "known_errors": "Our lab check was on faces of metals, clean and with atoms or small molecules. r²SCAN missed 19 measured shifts of the substrate's own top atoms by 0.07 eV on average, or 20% of their mean size (RPBE by 0.06 eV and PBEsol by 0.06 eV), and by 0.1 at most, and had the right sign in 15 of the 15 of 0.2 eV or more. It missed 34 binding energies by 0.20 eV on average, or 0.05% (RPBE by 0.26 eV and PBEsol by 0.27 eV), and by 0.7 at most. In a change of those from one species or surface to another it missed by 0.29 eV, or 23% of the changes' mean size. That met our own marks. It had no case like this one, with such a species on this sort of substrate, so these values' errors may be larger. The scale of Ti is set in a metallic crystal, and carries over to other materials less well. On such scales r²SCAN's binding energies of gases were off from measurements by -0.1 to +0.1 eV for Sn, -1.2 to -0.3 eV for Ti, -1.1 to -0.3 eV for Cr, +0.3 to +0.4 eV for Fe and +0.2 to +0.9 eV for Co (at most 0.3%), and no other element was tested. A distance between such a line and another element's has that error too, and shifts between like compounds should be surer. On the molecules by which we chose the PAW files, r²SCAN's shifts differed on average from those of all-electron PySCF, whose whole core relaxes, by 0.04 eV for N (1%; 8 molecules; 0.02 eV in the final-state part alone) and 0.09 eV for Ti (3%; 3 molecules; 0.10 eV in the final-state part alone). In tests on Al, Cu or Ru, a line moved by 0.02 eV on average and 0.07 at most with the holes twice as far apart, at the same coverage (6 holes, in PBEsol); by 0.01 eV on average and 0.02 at most with a finer k-mesh (6 holes, in PBEsol); by 0.04 eV on average and 0.14 at most with a cutoff of 600 eV and exact projectors (6 holes, in r²SCAN). At the top of a tall species the holes' distance moved one by 0.11 eV. No thicker slab of a metal was tested. No shift of a surface species from a free molecule was checked against measurements, and such a one also has the error of the face's vacuum level. The lines are for this coverage, and include the field of the species in the other cells. In three PBEsol tests outside metals, a quarter of the coverage moved a line by 0.14 to 0.37 eV, or 14 to 27% of the species' change to the vacuum level. A line also depends on its structure: bonds 0.02 Å shorter moved one molecule's Hf 4f by 0.22 eV.", "substrate": {"about": "Its own lines are of a hole in a supercell of 128 atoms of the bulk crystal, at the slab's calculated lattice. The scales' crystals have lattices of their own, so even a pure metal's line can differ a little from the one that sets its scale.", "binding_energy_eV": {"Ti 2p3/2": {"r²SCAN": 454.73, "RPBE": 454.75, "PBEsol": 454.76}, "N 1s": {"r²SCAN": 397.22, "RPBE": 397.22, "PBEsol": 397.43}}, "clean_face's_work_function_eV": {"r²SCAN": 3.48, "RPBE": 3.35, "PBEsol": 3.56}, "work_function_with_the_species_in_r²SCAN_eV": 3.81}, "lines": [{"line": "N 1s", "atom": "N1", "which_is": "N, bonded to 3 Ti of the surface", "atoms_like_it_with_itself": 1, "bond_lengths_ang": {"surface Ti": [1.85, 1.94, 1.94]}, "height_over_the_clean_face's_outermost_heavy_atom_ang": 0.0, "binding_energy_eV": {"r²SCAN": 396.0, "RPBE": 395.97, "PBEsol": 396.18}, "shifts": [{"from": "the substrate's own line", "eV": {"r²SCAN": -1.22, "RPBE": -1.25, "PBEsol": -1.25}, "initial-state_part_in_r²SCAN_eV": -1.28, "final-state_part_in_r²SCAN_eV": 0.06}, {"from": "free NH3's N bonded to 3 H", "eV": {"r²SCAN": -6.04, "RPBE": -6.2, "PBEsol": -5.78}, "initial-state_part_in_r²SCAN_eV": -0.77, "final-state_part_in_r²SCAN_eV": -5.27}], "in_r²SCAN": {"bader_charge_without_and_with_the_hole_e": [-1.43, -1.25], "species'_gain_of_bader_electrons_with_the_hole": 0.83, "correction_for_the_hole's_images_already_included_eV": 0.0}}, {"line": "Ti 2p3/2", "atom": "Ti2", "which_is": "surface Ti bonded to 2 O and 3 N, and to N of the species", "atoms_like_it_with_itself": 2, "bond_lengths_ang": {"O": [1.95, 2.01], "N": [2.09, 2.14, 2.25], "species N": [1.94]}, "height_over_the_clean_face's_outermost_heavy_atom_ang": -1.0, "binding_energy_eV": {"r²SCAN": 455.37, "RPBE": 455.31, "PBEsol": 455.29}, "shifts": [{"from": "the substrate's own line", "eV": {"r²SCAN": 0.65, "RPBE": 0.56, "PBEsol": 0.53}, "initial-state_part_in_r²SCAN_eV": 0.57, "final-state_part_in_r²SCAN_eV": 0.08}], "in_r²SCAN": {"bader_charge_without_and_with_the_hole_e": [2.02, 1.65], "correction_for_the_hole's_images_already_included_eV": 0.0}}, {"line": "Ti 2p3/2", "atom": "Ti3", "which_is": "surface Ti bonded to 3 O, and to N of the species", "atoms_like_it_with_itself": 1, "bond_lengths_ang": {"O": [1.82, 1.87, 1.87], "species N": [1.85]}, "height_over_the_clean_face's_outermost_heavy_atom_ang": 0.6, "binding_energy_eV": {"r²SCAN": 455.85, "RPBE": 455.72, "PBEsol": 455.67}, "shifts": [{"from": "the substrate's own line", "eV": {"r²SCAN": 1.12, "RPBE": 0.97, "PBEsol": 0.91}, "initial-state_part_in_r²SCAN_eV": 0.55, "final-state_part_in_r²SCAN_eV": 0.57}], "in_r²SCAN": {"bader_charge_without_and_with_the_hole_e": [2.16, 1.83], "correction_for_the_hole's_images_already_included_eV": 0.0}}], "agreement_of_the_functionals": {"shifts_whose_sign_they_agree_on": 4, "shifts_whose_sign_they_disagree_on": 0, "their_mean_span": "0.19 eV, or 9% of the shifts' mean size"}, "clean_face's_top_atoms'_binding_energies_in_r²SCAN_eV": ["Ti bonded to 3 O and 3 N, 1.1 Å deep: 455.04", "N bonded to 6 Ti, 2.3 Å deep: 397.35", "Ti bonded to 6 N, 3.6 Å deep: 454.60"], "structure": {"about": "In Å, with z along the outward normal. The atoms with lines are numbered, and the rest of the species and the slab's nearest atoms follow.", "cell_ang": [[10.347, 0.0, 0.0], [-5.174, 8.961, 0.0], [0.0, 0.0, 23.0]], "atoms": ["N1 0.00 0.00 0.00", "Ti2 -1.62 0.08 -1.06", "Ti3 0.88 1.52 0.57", "O 0.91 1.58 2.39", "O -0.01 3.05 -0.05", "O 2.64 1.52 -0.05", "Ti 0.88 -1.36 -1.06", "O -2.57 1.53 -0.16", "O -2.58 -1.45 -0.18", "N -0.91 1.51 -2.41", "N -0.83 -1.44 -2.35", "N -3.45 0.04 -2.37", "H 0.53 0.93 2.98", "Ti -1.63 2.94 -1.23", "Ti -1.66 -2.87 -1.18", "Ti 0.04 0.06 -3.52", "O 0.04 -2.96 -0.18", "N 1.76 -0.03 -2.41", "O 2.61 -1.46 -0.16", "Ti -4.24 1.60 -1.16", "Ti -4.23 -1.53 -1.18", "Ti -2.62 1.51 -3.63", "Ti -2.58 -1.44 -3.60", "Ti 3.36 0.05 -1.23", "Ti 3.45 2.94 -1.20", "Ti 0.82 4.46 -1.20", "N 1.77 3.07 -2.39"]}, "run_times": ["the ground state of a slab in VASP, in PBEsol and then RPBE and then r²SCAN (113 atoms): 2,821 s on 16 vCPUs (Intel Xeon).", "a core hole of a slab in VASP, in PBEsol and then RPBE and then r²SCAN, 3 runs (113 atoms): 2,075 to 4,380 s each on 16 vCPUs (AMD EPYC, Intel Xeon)."]}